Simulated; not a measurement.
{"formula": "SrTiO3", "space_group": "Pm-3m", "property": "electric field gradients and quadrupole couplings", "method": {"name": "r²SCAN", "program": "dft", "known_error": "In our tests on 74 crystals, 83 quadrupole couplings of various elements lay typically 10% from the measured ones, and within 25% four times in five, though small ones can be far off."}, "notes": ["The gradients are for atoms at rest. Vzz is the tensor's principal value of largest size. A coupling is the size of eQVzz/h, for the isotope's tabulated quadrupole moment Q (Stone, IAEA, INDC(NDS)-0833, 2021).", "The remaining notes are on the crystal's structure and ground state.", "The gap in r²SCAN is typically 20 to 30% too narrow, by our tests."], "structure": {"cell": {"a": 3.907}, "sites": [["Sr", "1a", 0, 0, 0], ["Ti", "1b", 0.5, 0.5, 0.5], ["O", "3c", 0, 0.5, 0.5]], "relaxed_in": "r²SCAN", "starting_structure": "a measured one from the Crystallography Open Database"}, "values": {"sites": {"Sr": {"Vzz_1e21_V_per_m2": 0.0}, "Ti": {"Vzz_1e21_V_per_m2": 0.0}, "O": {"Vzz_1e21_V_per_m2": 1.61, "asymmetry": 0.0, "Vzz_axis": "along ⟨100⟩ (towards a neighbouring Ti)", "isotope": "17O", "quadrupole_coupling_size_MHz": 0.996, "highest_NQR_line_MHz": 0.299}}}, "ground_state": {"method": "r²SCAN", "program": "dft", "energy_above_hull_meV_per_atom": 0, "magnetic_order": "none"}, "notes_on_the_results": {"notes": ["By Löwdin's projections, O's p orbital along the axis of Vzz holds 1.61 electrons, and the two across it 1.68 each on average. These counts move charge from anions to cations, so they compare only between sites with like neighbours, and to about 0.03 electron. So small an imbalance says little about the gradient."]}, "run_times": {"this_property": ["r²SCAN single point with electric field gradients (5 atoms, 686 k-points): 5 s on 4 vCPUs (Intel Xeon).", "r²SCAN single point (5 atoms, 686 k-points): 5 s on 4 vCPUs (Intel Xeon).", "Together these used 40 vCPU-seconds."]}}